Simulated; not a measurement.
{"molecule": "Si(allyl)H3", "what": "The cross section and rate for the ionisation of (allyl)silane by electrons, with its polarisability, in the gas", "formula": "C3H8Si", "ligands": {"allyl": "allyl"}, "about": "Each species is calculated as one molecule in vacuum, in its lowest form found. Molecules are chosen to fill series, and some have never been made.", "series": ["The ions of SiH3X, in the gas", "The ions of Si(allyl)X3, in the gas"], "method": {"structure": "The lowest form found of the neutral, a singlet, from starts that the learned potential OrbMol-v2 proposed. It was relaxed in ωB97X-D3(BJ), in PySCF.", "cross_section": "The binary-encounter-Bethe (BEB) model of Kim and Rudd (Phys. Rev. A 50, 3954), a formula with no fitted constant, on the binding and kinetic energies of Hartree–Fock orbitals from PySCF 2.15.1. Those are in def2-TZVP. The level with the largest share (99%) of the orbital that ωB97X-D3(BJ)'s ion lacks is moved to ωB97M-V's vertical ionisation energy, as is any that lies above that, and the others keep Hartree–Fock's energies, which are often too deep. The rates depend strongly on those levels, so they're rougher than the peak. It's the total over all the ions that a collision gives, but leaves out excitation followed by autoionisation. Orbitals of like energies are listed together. Atoms beyond Ne have that basis uncontracted, and SBKJC core potentials, after Huo and Kim (Chem. Phys. Lett. 319, 576). Ionisation from those cores is left out.", "on_G₀W₀'s_levels": "The same sum, on ωB97X-D3(BJ)'s orbitals in that basis, with their binding energies from PySCF's G₀W₀ (density-fitted, by analytic continuation), and with no level moved. Each estimates a band of the photoelectron spectrum, without spin–orbit coupling, though beyond about 20 eV a real band often breaks up into satellites. Levels that DFT puts deeper than 40 eV only keep DFT's energies, and are marked so. A level's make-up is Löwdin's, in the free atoms' orbitals.", "dipole_and_polarisability": "ωB97M-V without its VV10 term, in PySCF, with all electrons in x2c-TZVPPall and diffuse functions. The polarisability is the electronic part alone, from the dipole in small static fields."}, "checks_against_measurements": ["On 13 measured peak cross sections of main-group molecules (etchants, CO2 and halides of Si, Ga, Ge and Sn), BEB on Hartree–Fock's levels is off by a mean of 1.54 Å² (20.6%), and it misses the limits that were set beforehand (20% in values, 50% in their differences, and 85% of those with the right sign). Its mean signed error is -9.8%, and its largest is 3.71 Å². Its differences between related molecules are 38% off, and 10 of the 11 that are clearly not zero have the right sign. On those 13, BEB on G₀W₀'s levels is off by 22.7%, and misses the limits too. On 7 more (alcohols, oxides of nitrogen and C2H2), which are too few to judge, the two are off by 12.5% and 20.6%, or 16.1% and 19.5% with a rough value for SiMe4.", "The rates, and the cross sections away from the peak, aren't checked.", "On 240 measured photoelectron bands up to 20 eV, of 50 small closed-shell molecules with no metal (matched in order), G₀W₀ is off by a mean of 0.24 eV (1.6%) and at most 1.0 eV, which passes the limit of 3% that was set beforehand. On 58 measured first bands of closed shells, many with heavy atoms, G₀W₀ is off by a mean of 0.15 eV (1.3%) and at most 0.5 eV, which passes the limit of 3% that was set beforehand. Radicals' aren't checked.", "On 16 measured polarisabilities (of hydrides, halides, three metallocenes and OsO4), ωB97M-V is off by a mean of 0.31 Å³ (3.6%), which passes the limit of 6% that was set beforehand, as do its trends. It had no case like this one, so this counts as unchecked."], "vertical_ionisation_energy_eV": {"ωB97M-V": 9.38, "PBE0-D3(BJ)": 9.26, "r²SCAN-D4": 9.18, "B2GP-PLYP-D3(BJ)": 9.4, "CCSD(T)": 9.6}, "Hartree–Fock_orbitals_[binding_eV,kinetic_eV,electrons]": [[9.6, 27.6, 2, "moved to the ionisation energy"], [12.8, 18.2, 4], [13.0, 25.5, 2], [13.8, 26.9, 2], [14.9, 27.8, 2], [16.1, 30.8, 2], [17.5, 26.6, 2], [19.1, 13.2, 2], [20.8, 31.6, 2], [25.5, 36.1, 2], [29.1, 38.7, 2], [305.5, 435.9, 6]], "BEB_cross_section_Å²": {"10 eV": 0.104, "12 eV": 0.45, "15 eV": 1.56, "20 eV": 4.17, "30 eV": 8.06, "50 eV": 11.0, "70 eV": 11.5, "100 eV": 11.0, "200 eV": 8.52, "500 eV": 4.88, "1000 eV": 2.93}, "its_peak": {"eV": 70, "Å²": 11.5}, "BEB_rate_coefficient_for_Maxwellian_electrons_m³_per_s": {"kT = 2 eV": {"value": 2.8e-16, "with_the_methods'_highest_and_lowest_ionisation_energies": [2.5e-16, 3e-16]}, "kT = 3 eV": {"value": 2.3e-15, "with_the_methods'_highest_and_lowest_ionisation_energies": [2.1e-15, 2.4e-15]}, "kT = 5 eV": {"value": 1.5e-14, "with_the_methods'_highest_and_lowest_ionisation_energies": [1.5e-14, 1.6e-14]}, "kT = 10 eV": {"value": 8e-14, "with_the_methods'_highest_and_lowest_ionisation_energies": [7.9e-14, 8.1e-14]}}, "on_G₀W₀'s_levels": {"G₀W₀_levels_[binding_eV,kinetic_eV,electrons,make-up]": [[9.6, 29.2, 2, "87% C 2p"], [12.3, 18.6, 2, "59% H 1s, 27% Si 3p"], [12.3, 21.0, 2, "53% H 1s, 25% Si 3p"], [12.3, 25.4, 2, "54% C 2p, 25% H 1s"], [13.0, 26.7, 2, "46% C 2p, 40% H 1s"], [14.0, 27.9, 2, "58% C 2p, 30% H 1s"], [15.0, 30.8, 2, "70% C 2p, 23% H 1s"], [16.2, 26.9, 2, "64% C 2p, 27% H 1s"], [17.8, 14.6, 2, "38% H 1s, 34% Si 3s"], [18.9, 31.2, 2, "35% C 2p, 31% H 1s"], [22.4, 36.7, 2, "47% C 2s, 23% H 1s"], [25.1, 39.0, 2, "67% C 2s"], [279.5, 435.4, 6, "99% C 1s", "DFT's"]], "BEB_cross_section_Å²": {"10 eV": 0.0563, "12 eV": 0.371, "15 eV": 1.8, "20 eV": 4.78, "30 eV": 9.02, "50 eV": 12.1, "70 eV": 12.5, "100 eV": 11.9, "200 eV": 9.16, "500 eV": 5.23, "1000 eV": 3.13}, "its_peak": {"eV": 68, "Å²": 12.5}, "BEB_rate_coefficient_for_Maxwellian_electrons_m³_per_s": {"kT = 2 eV": 2.8e-16, "kT = 3 eV": 2.5e-15, "kT = 5 eV": 1.7e-14, "kT = 10 eV": 8.9e-14}, "agreement": "Its first level, at 9.62 eV, is 3% above ωB97M-V's vertical ionisation energy. Its peak is 9% above that on Hartree–Fock's levels, and its rate at kT = 3 eV is 9% above theirs."}, "in_ωB97M-V": {"dipole_moment_D": 0.57, "mean_polarisability_Å³": 10.1}, "atoms_in_ωB97X-D3(BJ)_Å": "Si 0.000 0.000 0.000; C -0.772 -2.776 -2.359; C -1.196 -1.580 -1.968; C -1.385 -1.156 -0.542; H -0.556 -3.563 -1.643; H -0.629 -3.009 -3.408; H -1.394 -0.820 -2.721; H -1.397 -2.025 0.122; H -2.338 -0.632 -0.418; H -0.258 0.517 1.369; H 1.294 -0.725 -0.009; H 0.091 1.152 -0.934", "run_times": ["ωB97X-D3(BJ) relaxations of a neutral species, with its vibrations, and its single points in four functionals and with spin–orbit coupling, and its ions at that structure, its Hartree–Fock orbitals and its dipole in small fields, in PySCF (12 atoms): 332 s on 4 vCPUs (Intel Xeon).", "ωB97X-D3(BJ) single points of a neutral and its cation, with the neutral's Hartree–Fock orbitals and G0W0 levels, in PySCF (12 atoms): 51 s on 4 vCPUs (AMD EPYC)."]}